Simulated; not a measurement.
{"formula": "C6H6CrN4S2", "space_group": "P2_12_12_1", "property": "band gap and magnetic moments under pressure", "method": {"name": "r²SCAN+rVV10, from cells of slightly less and more volume with the shape and atoms relaxed, at 0 K", "program": "dft", "known_error": "In our tests of r²SCAN on nine mostly stiff crystals without moments, the gap's dE/d ln V was on average 1.0 eV from the measured one and its dE/dP 7 meV per GPa, though a soft crystal's error per GPa can be many times that, and those tests say nothing of a magnet's slopes."}, "notes": ["Its molecules, chains or layers are only weakly bound to one another, so the modulus, and any slope per GPa, is rough.", "The remaining notes are on the crystal's structure and ground state.", "Without a U, the gap in r²SCAN+rVV10 of a compound with moments on an open d shell can be several times too narrow.", "r²SCAN+rVV10 can choose the wrong magnetic order, or give one to a crystal that really has none."], "caution": "Some of these results are doubtful; see the notes after them.", "values": {"gap_slope_with_pressure_meV_per_GPa": -140, "gap_slope_with_log_volume_eV": 1.86, "least_direct_gap_slope_with_log_volume_eV": 1.83, "log_moment_slope_with_log_volume": 0.06, "hydrostatic_bulk_modulus_GPa": 13.3}, "structure": {"cell": {"a": 8.84, "b": 8.933, "c": 12.317}, "sites": [["Cr", "4a", 0.0959, 0.1535, 0.125], ["C", "4a", 0.0506, 0.3314, 0.366], ["C", "4a", 0.0683, 0.5688, 0.8793], ["C", "4a", 0.077, 0.9965, 0.6225], ["C", "4a", 0.2024, 0.3679, 0.6328], ["C", "4a", 0.2305, 0.7958, 0.3823], ["C", "4a", 0.2388, 0.4824, 0.126], ["N", "4a", 0.0022, 0.952, 0.129], ["N", "4a", 0.1066, 0.7492, 0.3738], ["N", "4a", 0.1933, 0.3617, 0.1223], ["N", "4a", 0.1949, 0.9421, 0.6246], ["H", "4a", 0.0716, 0.6474, 0.9472], ["H", "4a", 0.0856, 0.6305, 0.8037], ["H", "4a", 0.0864, 0.3719, 0.6634], ["H", "4a", 0.1579, 0.4856, 0.8891], ["H", "4a", 0.2018, 0.315, 0.5526], ["H", "4a", 0.2267, 0.6978, 0.1876], ["S", "4a", 0.0973, 0.1469, 0.8962], ["S", "4a", 0.1242, 0.1657, 0.3592]], "relaxed_in": "r²SCAN+rVV10", "starting_structure": "a measured one from the Crystallography Open Database"}, "ground_state": {"method": "r²SCAN+rVV10", "program": "dft", "energy_above_hull_meV_per_atom": 267, "band_gap_eV": 1.54, "magnetic_order": "antiferromagnetic"}, "notes_on_the_results": {"notes": ["With 2% less and more volume (steps of 0.02 in ln V), and the shape and atoms relaxed, in the same magnetic order, the pressure changes by +0.29 and −0.25 GPa, which is a bulk modulus of 13.3 GPa. Each 1% of volume changes a by 0.26%, b by 0.37% and c by 0.37%.", "The r²SCAN+rVV10 gap changes by −38 meV when squeezed and by +36 meV when stretched, so dE/d ln V is 1.86 eV and dE/dP is −139.8 meV per GPa.", "The least direct gap changes by −38 meV when squeezed and by +36 meV when stretched, so its dE/d ln V is 1.83 eV and its dE/dP is −137.8 meV per GPa.", "The integral of the spin density's size, which is 0.23 μB per atom, changes by −0.12% when squeezed and by +0.11% when stretched, so d ln m/d ln V is 0.06.", "Its elastic constants didn't settle whether the structure is mechanically stable, and these results are for it with its symmetry kept.", "The remaining notes are on the crystal's structure and ground state.", "Its volume ends 8% smaller than in the measured structure from which it began. The calculation leaves out thermal and zero-point expansion."]}, "run_times": {"this_property": ["r²SCAN+rVV10 relaxation in a fixed cell, 9 runs (76 atoms, 36 k-points, spin-polarised): from 91 s (3 steps) to 6.7 min (5 steps) on 16 vCPUs, summing to 29 min.", "r²SCAN+rVV10 single point with band energies, 3 runs (76 atoms, 36 k-points, bands at 24 k-points, spin-polarised): 65 s to 2.4 min each on 16 vCPUs (Intel Xeon), summing to 4.7 min.", "Together these used 9.0 vCPU-hours."]}}